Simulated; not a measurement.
{"formula": "Zr3Ir", "space_group": "Cmcm", "property": "relaxed structure and formation energy", "method": {"name": "r²SCAN", "program": "dft", "known_error": "On alloys and other crystals with few anions or none in our tests, it missed measured formation enthalpies by 0.05 eV per atom and volumes by 1.5% on average. Its competing phases and elements may have used any of our builds. Put on one zero, their energies agreed within 0.13 meV per atom in nine of ten, but about one magnetic run in fifty ended in another state."}, "notes": ["A learned potential took the relaxation's first steps, and DFT finished it. No distortion of lower symmetry was looked for, except any that an order of spins or orbitals brings, so the crystal may be unstable against one.", "The values with spin–orbit coupling rest on a further run, with no atom moved. All the others leave it out.", "The hull is built from a list of measured and predicted phases of these elements, in the same method. Most of those were relaxed by a learned potential and then loosely by DFT, which in a few left the potential's cell as it was.", "In our tests the cohesive energies of 22 transition metals missed by 0.4 eV per atom on average, and a compound carries its elements' errors in proportion.", "The states at the Fermi level are averaged over about 0.1 eV.", "A label such as Zr1 counts that element's sites, in the structure's order.", "The formation energy is relative to ω-Zr (lower in r²SCAN than its usual form) and fcc Ir."], "structure": {"cell": {"a": 3.347, "b": 10.865, "c": 9.318}, "sites": [["Zr", "4c", 0, 0.0789, 0.25], ["Zr", "8f", 0, 0.3672, 0.0499], ["Ir", "4c", 0, 0.7769, 0.25]], "relaxed_in": "r²SCAN", "before_relaxation": {"source": "a calculated one from the Alexandria database", "space_group": "Cmcm", "cell": {"a": 3.362, "b": 10.845, "c": 9.313}, "sites": [["Zr", "4c", 0, 0.0759, 0.25], ["Zr", "8f", 0, 0.3672, 0.0477], ["Ir", "4c", 0, 0.7767, 0.25]]}}, "values": {"formation_energy_eV_per_atom": -0.528, "energy_above_hull_meV_per_atom": 46, "cohesive_energy_eV_per_atom": 6.58, "band_gap_eV": 0.0, "states_at_fermi_level_per_eV_per_atom": 1.11, "unenhanced_sommerfeld_coefficient_mJ_per_K2_per_mol_of_atoms": 2.61, "density_g_per_cm3": 9.13, "volume_Å3_per_atom": 21.17, "magnetic_order": "none", "formation_energy_with_spin_orbit_eV_per_atom": -0.526, "band_gap_with_spin_orbit_eV": 0.0, "states_at_fermi_level_with_spin_orbit_per_eV_per_atom": 1.13, "dimensions_of_bonding": 3, "is_polar": false, "nearest_neighbours_Å": {"Zr–Ir": 2.69}, "neighbours": {"Zr1": "3 Ir (2 at 2.73 and 1 at 3.28 Å, the nearest two 76° apart) and 12 Zr at 3.31 to 3.65 Å", "Zr2": "3 Ir (2 at 2.69 and 1 at 3.20 Å, the nearest two 77° apart) and 11 Zr at 3.03 to 3.73 Å", "Ir": "9 Zr (6 at 2.69 to 2.73 and 3 at 3.20 to 3.28 Å)"}, "shortest_distances_of_other_pairs_Å": {"Ir–Ir": 3.35}, "lowest_mixture_of_other_formulas": [{"formula": "Zr2Ir", "space_group": "Pnma", "share_of_atoms": 0.75, "formation_energy_eV_per_atom": -0.765, "structure_is_from": "Alexandria"}, {"formula": "Zr", "share_of_atoms": 0.25}], "energy_above_that_mixture_meV_per_atom": 46}, "measured": ["Measured on Zr3Ir (I-42m): Sommerfeld coefficient 4.47 mJ/(K² mol of atoms) (from the heat capacity, on a polycrystal).", "Measured on Zr3Ir (I-42m): band gap 0 eV (a metal, no gap).", "Measured on Zr3Ir (I-42m): volume 20.59 Å³/atom (diffraction)."], "notes_on_the_results": {"notes": ["Another structure of this formula, a measured one (COD 2020030) in space group I-42m, lies 45 meV per atom below the crystal. That structure has a formation energy of −0.573 eV per atom and 20.8 Å³ per atom, and is listed with 16 atoms in its primitive cell. On its own mesh of k-points, that structure's gap is zero in r²SCAN.", "The relaxed crystal is itself among the listed phases, one built by analogy.", "No lower state came from starting with parallel or opposed spins. The first, coarse run had moments, which died in the relaxation."]}, "run_times": {"relaxation_and_ground_state": ["The learned potential PET-MAD, first guess at the structure, which DFT may not use (8 atoms): 10 s on 4 vCPUs (AMD EPYC).", "r²SCAN single point, 17 runs (8 atoms): from 15 s (192 k-points, light settings) to 54 s (192 k-points, spin-polarised, light settings) on 4 vCPUs (Intel Xeon), summing to 11 min.", "r²SCAN single point, 2 runs (16 atoms, 96 k-points, spin-polarised, light settings): 25 to 39 s each on 16 vCPUs (Intel Xeon).", "r²SCAN relaxation, 2 runs (8 atoms, 288 k-points, spin-polarised, 9 steps): 25 to 39 s each on 16 vCPUs.", "r²SCAN single point with band energies (8 atoms, 288 k-points, bands at 238 k-points): 6 s on 16 vCPUs (AMD EPYC).", "r²SCAN single point with density of states (8 atoms, 108 k-points, 864-point k-mesh for the density of states): 31 s on 4 vCPUs (Intel Xeon).", "r²SCAN+SOC single point with density of states (8 atoms, 108 k-points, 864-point k-mesh for the density of states): 21 s on 16 vCPUs (AMD EPYC).", "Together these used 86 vCPU-minutes."]}}